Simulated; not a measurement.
{"formula": "MnRuO4", "space_group": "I4_1md", "property": "magnetic ground state among collinear orders", "method": {"name": "r²SCAN+U (U = 1.7 eV on Mn)", "program": "dft", "known_error": "On oxides and halides with a U in our tests, it told rightly whether a magnet has a net moment or is an antiferromagnet in 158 of 184, missed measured ordered moments by 0.3 μB on average, and gave an order to 10 of 11 that really have none. Its competing phases and elements may have used any of our builds. Put on one zero, their energies agreed within 0.13 meV per atom in nine of ten, but about one magnetic run in fifty ended in another state."}, "notes": ["The moments are spins alone, and a site's is that within a sphere whose radius is about 0.4 of its atom's shortest bond. That holds only a third to three quarters of a 4d or 5d ion's spin.", "A label such as O1 counts that element's sites, in the structure's order."], "caution": "Some of these results are doubtful; see the notes after them.", "structure": {"cell": {"a": 6.332, "c": 5.966}, "sites": [["Mn", "4a", 0, 0, 0], ["Ru", "4a", 0, 0, 0.498], ["O", "8b", 0, 0.1955, 0.238], ["O", "8b", 0, 0.1944, 0.752]], "relaxed_in": "r²SCAN+U (U = 1.7 eV on Mn)", "starting_structure": "a calculated one from the Alexandria database"}, "values": {"magnetic_order": "antiferromagnetic", "kind_of_order_is_decided_in_this_method": false, "net_moment_μB_per_formula_unit": 0.0, "site_moments_μB": {"Mn": [2.69, -2.69], "Ru": [0.91, -0.91], "O1": [0.04, -0.04]}, "list_of_orders": [{"order": "an order that has the ground state's share of opposed spins among its nearest pairs (spins opposed in all of the Mn–Ru pairs at 2.97 Å, all at 2.99 Å, none at 3.51 Å, all of the Mn–Mn pairs at 3.51 Å and all of the Ru–Ru pairs at 3.51 Å)", "energy_meV_per_magnetic_atom": -52}, {"order": "parallel spins on Mn with Ru opposed", "energy_meV_per_magnetic_atom": -51}, {"order": "spins opposed in none of the Mn–Ru pairs at 2.97 Å, none at 2.99 Å, all at 3.51 Å, all of the Mn–Mn pairs at 3.51 Å and all of the Ru–Ru pairs at 3.51 Å", "energy_meV_per_magnetic_atom": -43}, {"order": "Mn opposed to Ru (spins opposed in all of the Mn–Ru pairs at 2.97 Å, all at 2.99 Å, all at 3.51 Å, none of the Mn–Mn pairs at 3.51 Å and none of the Ru–Ru pairs at 3.51 Å) (1.2 μB on Ru)", "energy_meV_per_magnetic_atom": -16.5}, {"order": "parallel spins on Mn with Ru opposed (0.3 μB on Ru)", "energy_meV_per_magnetic_atom": 0}]}, "ground_state": {"method": "r²SCAN+U", "program": "dft", "energy_above_hull_meV_per_atom": 7}, "notes_on_the_results": {"notes": ["By their coarse meshes of k-points, the list's energies can be several meV off.", "The magnetic order is undecided. Spins are opposed in all of the Mn–Ru pairs at 2.97 Å and in all at 2.99 Å. The spins form (101) layers 1.1 Å apart, two up and two down.", "This is the lowest state found from 14 collinear starts and from another calculation's result. The list's distances and energies, per Mn or Ru atom, are from rougher runs with fewer k-points, on the structure relaxed from parallel spins. With the two compared states relaxed and with the full k-points, this state lies 69 meV per Mn or Ru atom below the state that is the list's zero. The list leaves out further states. In the list, the states at −51, −43, −16.5 and 0 are metals.", "The electrons with a U may settle in several states, and this is the lowest that a search found in this cell.", "The crystal has moments on Ru, which has no U, and in our tests on such compounds so narrow a gap in r²SCAN+U was typically a seventh of HSE06's.", "The ground state leaves out spin–orbit coupling, which is strong on Ru, and can change or remove the moments, and with them the order and any gap.", "The search for the ground state also went on from the structure and moments of another calculation of this crystal, which had ended lower than its usual starts, and whose times aren't counted here. That calculation began from its own structure, in space group I4_1md, which may have been a measured one."]}}